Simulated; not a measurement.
{"material": "amorphous SiO₂/largely crystalline HfO₂ with an oxide layer of 75% Nb and 25% Ca", "family": "dipole layers between amorphous silica and largely crystalline hafnia", "design": {"dopant": "Ca", "codopant": "Nb", "share": 75}, "added_cations_1e14_per_cm2": {"Ca": 1.81, "Nb": 5.44}, "method": "Learned potentials made this structure. NEP89 quenched the two films, and PET-MAD relaxed them, and then, with every mass set to 25 u, melted the middle of the stack at 5000 K, held it at 3200 K for 4.5 ps, cooled it to 1400 K in 9 ps and then to 100 K, and relaxed it. r²SCAN at 500 eV (PAW, Γ point, dipole correction) then relaxed it for up to 12 steps, towards 0.12 eV/Å. Atoms tagged 0 stayed where the potentials put them, and those tagged 2 moved as one body. The undoped stacks' and crystalline oxides' values were calculated beforehand in the DFT code, with the same PAW files. A threshold shift is the vacuum step of a blank, which is the same stack with a layer of HfO₂, less this stack's.", "check_against_measurements": "This method missed its check: for six elements, differences between mean shifts were 0.32 V off, where 0.25 was allowed and predicting no change gives 0.44. That supports a large change's direction, and not its size. The other quantities are unchecked. No measured shift was compared for Ca. No measured shift was compared for Nb.", "limits": "There is no silicon channel, gate metal or fixed charge, and the layer was put at the interface by hand. The potentials have no explicit long-range electrostatics. PET-MAD's energies favour large dipoles more than r²SCAN's do, so it probably exaggerates differences between layers. The slab's free faces can set its gap. The melt's height is fixed by an assumed volume for each oxide, which the added thickness mostly repeats.", "note": "This is one small glass. Its step scatters from glass to glass by 0.6 to 1.2 V, depending on the layer, so only the mean of many is a prediction. A state's shares are as the DFT code divides it among the atoms, and another division would give other shares.", "zero_of_the_shifts": "The blank only adds HfO₂ to HfO₂, which should shift nothing, yet its vacuum step lies 0.26 ± 0.05 V from that of the stack with no layer, for an unknown cause. So the zero of these shifts is unsure by about that much, and those from the blank were mostly more negative than the measured ones.", "threshold_shift_of_all_cells_V": {"mean": -0.289, "standard_error": 0.073, "cells": 126, "mean_from_the_stack_with_no_layer": -0.029}, "r2SCAN": {"vacuum_step_hafnia_less_silica_eV": -0.634, "slab_gap_eV": 3.366, "highest_filled_state_shares": {"Si": 0.01, "O": 0.94, "Hf": 0.05, "Ca": 0.0, "Nb": 0.0}, "lowest_empty_state_shares": {"Si": 0.0, "O": 0.31, "Hf": 0.05, "Ca": 0.0, "Nb": 0.63}, "threshold_shift_V": -1.388, "largest_force_left_eV_per_angstrom": 0.199, "dopants": {"Ca": {"effective_coordination_number": 4.95, "oxygen_bond_angstrom": 2.31, "share_of_its_oxygens_on_Si": 0.36, "share_of_its_oxygens_on_Hf": 0.82}, "Nb": {"effective_coordination_number": 4.93, "oxygen_bond_angstrom": 1.936, "share_of_its_oxygens_on_Si": 0.26, "share_of_its_oxygens_on_Hf": 0.67}}, "Si_O_Si_bridges": 42, "oxygens_on_one_Si": 12, "O_O_bonds": 0}, "structure_from_the_learned_potentials": {"cell_angstrom": [10.5, 10.5, 30.0], "elements": "Si O Si O Si O Si Si O O O Si O Si O O O Si O O O O Si O Si O O O O Si O O O O O O Si Si Si Si Si O O O O O Si O O O O O O O O O Si O O O Si Si O O O Si O Si O O Si Si O O Hf Hf O O Hf O Hf O O O O Hf Hf O Hf O Hf O O Hf O O O O O Hf O Hf O O O O Hf O O O O Hf O O Hf O O Hf Hf O O Hf O Hf Hf O Hf O O O Hf O O O Hf O O O O O O Hf Hf O O O O O O O O Ca O Nb O O Nb O O O Nb O Nb Nb O O Nb Ca O", "tags": "0101000011111101111111011001100100101110100001111000001000010100110100101212211221211221122211122111212111112212111122111222121212212212221212221111111111111111111111111", "positions_angstrom": [[3.743, 9.258, 7.511], [4.521, 4.621, 13.83], [0.996, 9.025, 6.67], [4.396, 3.428, 11.415], [5.669, 6.847, 7.678], [3.729, 0.395, 7.725], [1.188, 6.043, 6.35], [9.689, 3.949, 6.119], [3.64, 8.661, 12.496], [8.506, 8.792, 13.468], [7.67, 5.184, 10.964], [8.689, 1.544, 9.472], [1.672, 9.893, 10.649], [2.671, 5.83, 10.7], [6.398, 7.084, 9.103], [4.557, 7.386, 14.943], [2.901, 5.469, 16.027], [5.82, 0.832, 15.305], [10.405, 4.681, 10.315], [8.991, 0.864, 10.897], [2.772, 2.7, 16.628], [5.888, 8.0, 17.276], [3.985, 4.706, 6.472], [5.886, 10.126, 14.21], [4.004, 4.731, 12.347], [5.349, 4.508, 5.546], [6.988, 3.467, 7.38], [8.469, 3.088, 9.819], [3.145, 0.798, 12.544], [10.188, 5.199, 8.785], [9.614, 4.097, 7.746], [7.441, 1.414, 18.144], [8.946, 6.193, 9.069], [3.477, 3.138, 6.71], [10.445, 5.699, 15.132], [4.702, 2.614, 8.792], [3.14, 1.353, 14.084], [7.931, 7.472, 12.773], [3.666, 3.125, 9.983], [4.295, 1.884, 7.408], [8.927, 4.158, 10.889], [2.595, 9.152, 6.362], [4.532, 5.652, 7.722], [8.241, 4.316, 5.414], [0.747, 9.041, 8.281], [4.207, 6.032, 11.308], [8.792, 5.704, 15.207], [8.251, 7.595, 11.159], [1.76, 7.135, 10.3], [8.18, 1.117, 6.376], [0.695, 7.567, 6.003], [9.844, 1.242, 8.385], [0.072, 10.287, 6.182], [0.232, 5.026, 5.533], [2.653, 1.857, 10.172], [2.716, 5.594, 5.947], [6.854, 4.629, 6.228], [5.634, 1.477, 6.595], [7.288, 1.22, 8.786], [5.705, 2.997, 17.155], [9.772, 1.103, 6.734], [9.68, 1.668, 12.128], [5.046, 8.304, 7.175], [3.22, 8.6, 8.904], [9.396, 3.335, 12.215], [7.7, 6.569, 10.019], [6.85, 6.189, 6.738], [1.765, 8.664, 9.576], [0.929, 5.877, 7.962], [10.278, 2.436, 5.935], [2.095, 0.835, 11.307], [7.044, 1.832, 7.29], [6.311, 7.471, 12.716], [2.843, 3.068, 22.574], [3.713, 9.936, 20.403], [1.594, 6.56, 24.16], [5.698, 4.815, 24.584], [9.794, 1.986, 16.49], [1.088, 2.372, 17.476], [0.448, 4.811, 24.586], [1.595, 3.062, 24.16], [3.701, 0.326, 18.629], [8.093, 3.062, 22.574], [7.328, 1.447, 15.368], [9.25, 4.753, 20.917], [9.506, 8.31, 23.056], [6.845, 3.063, 24.16], [5.353, 0.393, 16.766], [4.14, 3.823, 15.712], [0.45, 8.311, 24.58], [4.257, 8.314, 23.056], [5.372, 10.064, 22.77], [4.118, 4.791, 20.828], [5.226, 4.531, 18.9], [5.905, 0.023, 19.875], [0.45, 1.313, 24.583], [8.092, 6.566, 22.573], [8.785, 1.279, 20.771], [0.772, 1.558, 11.938], [2.872, 6.707, 20.338], [2.891, 4.816, 24.532], [8.05, 6.616, 20.46], [0.12, 6.559, 22.77], [8.23, 4.253, 15.681], [4.389, 8.126, 21.002], [0.285, 8.146, 16.783], [7.856, 9.974, 20.301], [9.176, 8.394, 20.988], [0.123, 3.063, 22.77], [2.841, 10.062, 22.572], [5.271, 5.277, 16.827], [9.507, 4.811, 23.057], [1.596, 4.986, 20.664], [9.273, 6.566, 18.888], [7.961, 3.083, 20.331], [8.812, 9.528, 18.601], [8.142, 1.316, 24.532], [1.594, 10.061, 24.157], [8.741, 10.254, 14.727], [1.024, 2.797, 19.435], [2.172, 8.656, 20.094], [9.508, 1.313, 23.056], [5.699, 1.313, 24.585], [6.843, 6.564, 24.159], [0.096, 4.895, 19.288], [2.892, 8.313, 24.53], [2.737, 3.199, 20.522], [2.891, 1.315, 24.525], [2.731, 8.018, 16.726], [8.139, 4.814, 24.528], [4.257, 4.814, 23.057], [1.361, 6.492, 18.743], [8.142, 8.313, 24.532], [8.091, 10.064, 22.574], [1.219, 6.293, 16.691], [5.371, 3.063, 22.771], [2.842, 6.563, 22.573], [5.7, 8.316, 24.583], [3.854, 3.015, 18.889], [0.118, 10.062, 22.77], [9.12, 1.228, 13.504], [4.259, 1.313, 23.054], [6.845, 10.063, 24.161], [5.371, 6.565, 22.769], [0.171, 10.01, 14.984], [1.168, 0.234, 17.585], [0.632, 4.412, 17.374], [8.842, 3.597, 18.556], [7.824, 9.43, 16.295], [2.782, 0.079, 15.055], [8.391, 6.162, 13.656], [0.23, 8.529, 19.126], [6.835, 5.125, 19.92], [4.994, 8.516, 13.541], [2.288, 5.013, 12.154], [4.079, 6.343, 18.739], [8.114, 2.645, 16.915], [3.702, 1.387, 21.035], [2.816, 4.53, 9.656], [2.381, 2.758, 14.149], [4.423, 7.001, 16.809], [6.1, 2.751, 19.81], [5.277, 1.364, 18.454], [1.494, 9.589, 16.212], [7.046, 8.033, 19.501], [8.265, 6.767, 16.32], [7.824, 8.142, 17.582], [0.783, 4.111, 13.597], [4.677, 1.858, 14.647]]}, "structure_after_r2SCAN": {"cell_angstrom": [10.5, 10.5, 30.0], "elements": "Si O Si O Si O Si Si O O O Si O Si O O O Si O O O O Si O Si O O O O Si O O O O O O Si Si Si Si Si O O O O O Si O O O O O O O O O Si O O O Si Si O O O Si O Si O O Si Si O O Hf Hf O O Hf O Hf O O O O Hf Hf O Hf O Hf O O Hf O O O O O Hf O Hf O O O O Hf O O O O Hf O O Hf O O Hf Hf O O Hf O Hf Hf O Hf O O O Hf O O O Hf O O O O O O Hf Hf O O O O O O O O Ca O Nb O O Nb O O O Nb O Nb Nb O O Nb Ca O", "tags": "0101000011111101111111011001100100101110100001111000001000010100110100101212211221211221122211122111212111112212111122111222121212212212221212221111111111111111111111111", "positions_angstrom": [[3.743, 9.258, 7.511], [4.238, 4.446, 13.871], [0.996, 9.025, 6.67], [4.288, 3.336, 11.427], [5.669, 6.847, 7.678], [3.729, 0.395, 7.725], [1.188, 6.043, 6.35], [9.689, 3.949, 6.119], [2.94, 8.336, 12.747], [8.004, 9.003, 13.435], [7.67, 5.166, 10.942], [8.684, 1.534, 9.481], [1.613, 9.84, 10.614], [2.6, 5.762, 10.69], [6.398, 7.084, 9.103], [4.385, 7.02, 14.866], [2.202, 5.308, 15.683], [5.294, 0.652, 15.381], [10.408, 4.684, 10.307], [8.884, 0.864, 10.921], [2.048, 2.612, 16.528], [5.28, 7.952, 17.23], [3.985, 4.706, 6.472], [5.152, 9.92, 14.345], [3.832, 4.608, 12.364], [5.349, 4.508, 5.546], [6.988, 3.467, 7.38], [8.501, 3.086, 9.799], [2.996, 0.68, 12.521], [10.188, 5.199, 8.785], [9.614, 4.097, 7.746], [6.928, 1.501, 18.373], [8.946, 6.193, 9.069], [3.477, 3.138, 6.71], [9.823, 5.708, 15.051], [4.702, 2.614, 8.792], [2.763, 1.24, 14.04], [7.488, 7.663, 12.732], [3.611, 3.071, 9.97], [4.295, 1.884, 7.408], [8.933, 4.152, 10.881], [2.595, 9.152, 6.362], [4.532, 5.652, 7.722], [8.241, 4.316, 5.414], [0.747, 9.041, 8.281], [4.108, 5.935, 11.368], [8.174, 5.699, 15.15], [8.095, 7.608, 11.198], [1.739, 7.087, 10.251], [8.18, 1.117, 6.376], [0.695, 7.567, 6.003], [9.844, 1.242, 8.385], [0.072, 10.287, 6.182], [0.232, 5.026, 5.533], [2.582, 1.808, 10.138], [2.716, 5.594, 5.947], [6.854, 4.629, 6.228], [5.634, 1.477, 6.595], [7.288, 1.22, 8.786], [5.288, 2.846, 17.048], [9.772, 1.103, 6.734], [9.581, 1.666, 12.159], [5.046, 8.304, 7.175], [3.22, 8.6, 8.904], [9.388, 3.355, 12.22], [7.688, 6.561, 10.027], [6.85, 6.189, 6.738], [1.752, 8.621, 9.561], [0.929, 5.877, 7.962], [10.278, 2.436, 5.935], [1.979, 0.788, 11.262], [7.044, 1.832, 7.29], [5.893, 7.765, 12.417], [2.146, 3.006, 22.486], [3.057, 9.872, 20.335], [0.897, 6.498, 24.072], [5.0, 4.752, 24.496], [9.058, 1.805, 16.417], [0.359, 2.288, 17.37], [-0.25, 4.749, 24.499], [0.898, 3.0, 24.072], [3.117, 0.246, 18.562], [7.395, 2.999, 22.487], [6.779, 1.317, 15.306], [8.611, 4.671, 20.807], [8.809, 8.248, 22.968], [6.147, 3.0, 24.073], [4.94, 0.275, 16.885], [3.529, 3.659, 15.656], [-0.247, 8.249, 24.493], [3.56, 8.252, 22.968], [4.674, 10.002, 22.683], [3.455, 4.743, 20.741], [4.558, 4.527, 18.957], [5.299, 0.002, 19.877], [-0.248, 1.25, 24.495], [7.394, 6.503, 22.486], [8.229, 1.214, 20.753], [0.65, 1.459, 11.899], [2.21, 6.661, 20.248], [2.193, 4.754, 24.445], [7.431, 6.572, 20.381], [-0.577, 6.497, 22.683], [7.633, 4.214, 15.601], [3.726, 8.052, 20.907], [-0.198, 8.089, 16.722], [7.258, 9.94, 20.236], [8.55, 8.352, 20.902], [-0.575, 3.0, 22.682], [2.144, 10.0, 22.485], [4.515, 5.08, 16.857], [8.81, 4.748, 22.969], [0.961, 4.911, 20.556], [8.678, 6.553, 18.829], [7.355, 2.954, 20.169], [8.197, 9.511, 18.518], [7.444, 1.254, 24.444], [0.896, 9.999, 24.07], [8.34, 10.397, 14.771], [0.399, 2.713, 19.322], [1.518, 8.607, 20.006], [8.81, 1.251, 22.969], [5.002, 1.25, 24.498], [6.146, 6.501, 24.071], [-0.539, 4.864, 19.187], [2.194, 8.25, 24.443], [2.08, 3.115, 20.413], [2.194, 1.252, 24.438], [2.253, 7.883, 16.479], [7.441, 4.752, 24.441], [3.56, 4.752, 22.969], [0.767, 6.436, 18.633], [7.445, 8.251, 24.445], [7.394, 10.002, 22.487], [0.653, 6.213, 16.585], [4.673, 3.001, 22.684], [2.144, 6.501, 22.486], [5.002, 8.253, 24.495], [3.259, 2.956, 18.763], [-0.579, 9.999, 22.683], [8.936, 1.298, 13.524], [3.562, 1.25, 22.967], [6.148, 10.001, 24.074], [4.673, 6.502, 22.681], [-0.261, 9.921, 14.913], [0.597, 0.176, 17.508], [0.002, 4.367, 17.266], [8.259, 3.615, 18.412], [7.327, 9.319, 16.166], [2.285, 0.027, 15.007], [7.73, 6.335, 13.684], [-0.394, 8.49, 19.02], [6.252, 5.094, 19.765], [4.472, 8.313, 13.528], [2.14, 4.931, 12.095], [3.449, 6.334, 18.662], [7.397, 2.66, 16.877], [3.044, 1.335, 20.928], [2.787, 4.485, 9.621], [2.072, 2.69, 14.017], [3.894, 6.89, 16.714], [5.413, 2.754, 19.863], [4.691, 1.325, 18.506], [1.014, 9.528, 16.151], [6.434, 8.015, 19.446], [7.662, 6.664, 16.352], [7.225, 8.11, 17.515], [0.663, 4.325, 13.722], [4.211, 1.737, 14.747]]}, "run_times": ["melt and quench of 2 cells with the learned potential PET-MAD, 64 runs (169 atoms): 3,051 to 6,367 s each on 4 vCPUs (AMD EPYC).", "r²SCAN relaxation, 128 runs (169 atoms): 98 to 828 s each on 16 vCPUs (AMD EPYC, Intel Xeon).", "HSE06 single point, 3 runs (169 atoms): 492 to 898 s each on 16 vCPUs (AMD EPYC, Intel Xeon)."]}